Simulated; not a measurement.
{"formula": "RuO2", "space_group": "P4_2/mnm", "property": "relaxed structure and ground state", "method": {"name": "r²SCANh", "program": "dft", "in_general": "The crystal is relaxed with density functional theory in a plane-wave PAW code, using r²SCANh, a hybrid of r²SCAN with a tenth of exact exchange, with spin. DFT starts from a learned potential's guess (PET-MAD or PET-OMat) where that lies near the starting structure, and from the starting structure too where the guess goes far. A few collinear magnetic orders are tried wherever a moment survives, and the relaxation keeps the starting symmetry unless such an order lowers it. All this is at 0 K, for perfectly ordered crystals, without zero-point energy, spin–orbit coupling, a Hubbard U or long-range dispersion forces. Here r²SCAN relaxes each crystal first and searches its magnetic orders. r²SCANh then relaxes it again on a coarser k-mesh, and its energy is corrected to the usual mesh by the change that r²SCAN shows between the two. That leaves an error of about 2 meV per atom in an insulator, and up to 20 in a metal. Where both functionals give a crystal no moments and a gap of over 0.15 eV, and r²SCAN shows that the coarser mesh displaces its structure, that is corrected in the same way."}, "caution": "Some of these results are doubtful; see the notes after them.", "values": {"volume_Å3_per_atom": 10.48, "density_g_per_cm3": 7.03, "formation_energy_eV_per_atom": -1.212, "band_gap_eV": 0.31, "least_direct_gap_eV": 0.35, "magnetic_order": "antiferromagnetic", "net_spin_moment_μB_per_formula_unit": 0.0, "largest_atomic_spin_moment_μB": 1.03}, "structure": {"cell": {"a": 4.499, "c": 3.107}, "sites": [["Ru", "2a", 0, 0, 0], ["O", "4f", 0.3043, 0.3043, 0]], "relaxed_in": "r²SCANh", "starting_structure": "a measured one from the Crystallography Open Database", "before_relaxation": {"space_group": "P4_2/mnm", "cell": {"a": 4.492, "c": 3.107}, "sites": [["Ru", "2a", 0, 0, 0], ["O", "4f", 0.3058, 0.3058, 0]]}}, "measured": ["Measured at an unlisted temperature: a = 4.492 Å and c = 3.107 Å (Baur and Khan, Acta Crystallographica B, 1971; COD 9007541). The relaxed volume is 0.3% larger. In the measured cell, the relaxed fractional coordinates put every atom within 0.01 Å of its measured place."], "notes_on_the_results": {"notes": ["Relaxed RuO₂: space group P4_2/mnm, 6 atoms in the primitive cell, 10.48 Å³ per atom, 7.03 g/cm³", "Neighbours: Ru has 6 O (2 at 1.94 and 4 at 1.99 Å) [RuO₆ octahedron, angles 77 to 103°]. O has 3 Ru (1 at 1.94 and 2 at 1.99 Å). The shortest Ru–Ru distance is 3.11 Å.", "Formation energy: −1.212 eV per atom, from hcp Ru (space group P6_3/mmc) and O₂ molecules.", "Magnetism: antiferromagnetic, with no net moment. Spins are parallel out to 3.11 Å, and opposed in all of the Ru–Ru pairs at 3.54 Å and in none at 4.50 Å. The spins form alternating (100) layers, 2.2 Å apart. The moments within atomic spheres, whose radii are about 0.4 of each atom's shortest bond and so grow with it, are Ru ±1.03 μB. This order is the lowest that a search in r²SCAN found from eight collinear starts. r²SCANh didn't give both parallel and opposed spins in states that can be compared, so no energy between orders is given. In r²SCAN itself, the best order with opposed spins lies 31 meV per Ru below parallel spins.", "r²SCANh began from r²SCAN's result, and ran on a coarser k-mesh. r²SCAN makes this crystal a metal, unlike r²SCANh, so it can't correct the energy for that mesh, which may leave it off by a few meV per atom.", "r²SCAN had relaxed the crystal to 10.48 Å³ per atom.", "Band gap (r²SCANh): 0.31 eV, indirect, from a point near k = (0.49, 0.49, 0) to Γ. The least direct gap is 0.35 eV, at a point near k = (0.49, 0.49, 0). Here k is in the reciprocal axes of the conventional cell. On this structure r²SCAN has no gap."]}, "run_times": {"this_calculation": ["r²SCAN single point, 21 runs: from 3 s (6 atoms, 300 k-points, light settings) to 2.2 min (12 atoms, 160 k-points, spin-polarised, light settings) on 4 vCPUs, summing to 9.0 min.", "r²SCAN relaxation (6 atoms, 588 k-points, 6 steps): 14 s on 4 vCPUs (AMD EPYC).", "r²SCAN relaxation, 2 runs (6 atoms, 5 steps): 11 s (1,408 k-points) and 23 s (588 k-points, spin-polarised) on 16 vCPUs.", "r²SCAN+U single point, 22 runs: from 2 s (6 atoms, 180 k-points, light settings) to 54 s (6 atoms, 144 k-points, spin-polarised) on 4 vCPUs, summing to 4.4 min.", "r²SCAN+U single point (24 atoms, 64 k-points, spin-polarised, light settings): 6 s on 16 vCPUs (AMD EPYC).", "r²SCAN+U search for the lowest filling of the orbitals, 2 runs (6 atoms, 54 k-points, spin-polarised, light settings): 3 to 73 s each on 4 vCPUs.", "r²SCANh single point, 12 runs (6 atoms, 250 k-points): from 24 s to 2.7 min (spin-polarised) on 16 vCPUs, summing to 14 min.", "PBEsol+U single point, 23 runs (6 atoms, 54 k-points, spin-polarised): 2 to 25 s each on 4 vCPUs, summing to 2.3 min.", "PBEsol+U search for the lowest filling of the orbitals, 4 runs (6 atoms, 54 k-points, spin-polarised, light settings): 8 s to 2.0 min each on 4 vCPUs, summing to 2.5 min.", "r²SCANh relaxation, 2 runs (6 atoms, 250 k-points, spin-polarised): 1.9 min (4 steps) and 5.1 min (3 steps) on 16 vCPUs.", "r²SCAN single point with band energies (6 atoms, 1,408 k-points, bands at 527 k-points, spin-polarised): 13 s on 16 vCPUs (AMD EPYC).", "r²SCANh single point with band energies, 6 runs (6 atoms, 250 k-points, spin-polarised): from 66 s (bands at 6 k-points) to 2.4 min (bands at 8 k-points) on 16 vCPUs, summing to 10 min.", "Together these used 9.9 vCPU-hours."]}}